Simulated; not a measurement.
{"formula": "Ga2HfCl6", "space_group": "P-31m", "property": "spin–orbit splittings at the band edges", "method": {"name": "r²SCAN with spin–orbit coupling", "program": "dft", "known_error": "In our tests on 11 semiconductors with no atom heavier than tellurium, r²SCAN's split-off energies were typically 5% under the measured ones (in Carrier and Wei, arXiv:cond-mat/0403409), while its gaps are usually too narrow, and its spin splittings have had only one test against measurement (Sakano et al., arXiv:1205.3005)."}, "notes": ["The bands, and so the gap, were made self-consistent with spin–orbit coupling, with no atom moved.", "The crystal has an inversion, which with time reversal keeps every level twofold, so no band's spins are split.", "The remaining notes are on the crystal's structure and ground state.", "The gap of a halide in r²SCAN+rVV10 is typically 25 to 35% too narrow, by our tests."], "values": {"r²SCAN_gap_without_the_coupling_eV": 3.12, "r²SCAN_gap_with_the_coupling_eV": 3.07, "valence_top_at": "A", "conduction_bottom_at": "A", "valence_spin_splitting_meV": 0, "valence_spin_splitting_coefficient_α_eV_Å": 0, "conduction_spin_splitting_meV": 0, "conduction_spin_splitting_coefficient_α_eV_Å": 0}, "structure": {"cell": {"a": 7.176, "c": 5.833}, "sites": [["Ga", "2c", "1/3", "2/3", 0], ["Hf", "1a", 0, 0, 0], ["Cl", "6k", 0.2813, 0, 0.2407]], "relaxed_in": "r²SCAN+rVV10", "starting_structure": "a calculated one, made by putting other elements into a structure from the Materials Project or the Crystallography Open Database and relaxing it with the learned potential PET-OMat"}, "ground_state": {"method": "r²SCAN+rVV10", "program": "dft", "energy_above_hull_meV_per_atom": 78, "magnetic_order": "none"}, "notes_on_the_results": {"notes": ["Without the coupling, neither edge is a threefold level that lies clear of the other bands, so no split-off energy is given.", "The remaining notes are on the crystal's structure and ground state.", "Another structure of this formula, one from Alexandria in space group P2_1/c, lies 40 meV per atom below the crystal."]}, "run_times": {"this_property": ["r²SCAN single point, 2 runs (9 atoms): 10 s (4×4×4 k-mesh) and 17 s (162 k-points) on 4 vCPUs (Intel Xeon).", "r²SCAN single point with band energies, 3 runs (9 atoms, 4×4×4 k-mesh): from 10 s (bands at 11 k-points) to 24 s (bands at 49 k-points) on 4 vCPUs (Intel Xeon), summing to 49 s.", "r²SCAN+SOC single point with band energies (9 atoms, 4×4×4 k-mesh, with a search for the band edges over many further k-points): 9 s on 16 vCPUs (Intel Xeon).", "Together these used 7.5 vCPU-minutes."]}}